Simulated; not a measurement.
{"formula": "Ba2Pt4In3Sn", "space_group": "P-4m2", "property": "relaxed structure and formation energy", "method": {"name": "r²SCAN", "program": "our DFT code", "known_error": "On alloys and other crystals with few anions or none in our tests, it missed measured formation enthalpies by 0.05 eV per atom and volumes by 1.5% on average. Its competing phases and elements may have used any of our builds. Put on one zero, their energies agreed within 0.13 meV per atom in nine of ten, but about one magnetic run in fifty ended in another state."}, "notes": ["A learned potential took the relaxation's first steps, and DFT finished it. No distortion of lower symmetry was looked for, except any that an order of spins or orbitals brings, so the crystal may be unstable against one.", "The values with spin–orbit coupling rest on a further run, with no atom moved. All the others leave it out. In our tests on six compounds, our DFT code and VASP differed by 0.01 eV per atom on average in the coupling's effect on the formation energy.", "The hull is built from a list of measured and predicted phases of these elements, in the same method. Most of those were relaxed by a learned potential and then loosely by DFT, which in a few left the potential's cell as it was.", "In our tests the cohesive energies of 22 transition metals missed by 0.4 eV per atom on average, and a compound carries its elements' errors in proportion.", "The states at the Fermi level are averaged over about 0.1 eV.", "A label such as Pt1 counts that element's sites, in the structure's order.", "The formation energy is relative to bcc Ba, fcc Pt, tetragonal In and grey Sn.", "Our list of phases has no other structure of this formula, so none was compared.", "r²SCAN puts grey tin, the reference for Sn, about 0.1 eV per atom too far below white tin, the metal (against the real difference in Mehl et al., arXiv:2010.07168). So a metal's formation energy can be about 0.1 eV too high for each Sn atom, as our fit to measured intermetallics also finds, with a wide scatter. That changes its energy above the hull only where elemental Sn is a competing phase."], "values": {"formation_energy_eV_per_atom": -0.809, "energy_above_hull_meV_per_atom": 9, "cohesive_energy_eV_per_atom": 4.53, "band_gap_eV": 0.0, "states_at_fermi_level_per_eV_per_atom": 0.5, "unenhanced_sommerfeld_coefficient_mJ_per_K2_per_mol_of_atoms": 1.18, "density_g_per_cm3": 10.29, "volume_Å3_per_atom": 24.5, "magnetic_order": "none", "formation_energy_with_spin_orbit_eV_per_atom": -0.774, "band_gap_with_spin_orbit_eV": 0.0, "states_at_fermi_level_with_spin_orbit_per_eV_per_atom": 0.52, "dimensions_of_bonding": 3, "is_polar": false, "nearest_neighbours_Å": {"Pt–In": 2.71, "Pt–Sn": 2.73, "Ba–Pt": 3.47}, "neighbours": {"Ba": "8 Pt (4 at 3.47 and 4 at 3.72 Å), 7 In (4 at 3.63, 2 at 3.67 and 1 at 3.75 Å) and 2 Sn at 3.67 Å", "Pt1 and Pt2": "4 In at 2.72 Å, 4 Pt at 3.41 Å and 4 Ba at 3.47 Å", "Pt3": "3 In (1 at 2.71 and 2 at 2.73 Å), 2 Sn at 2.73 Å and 4 Ba at 3.72 Å", "In1": "4 Pt at 2.73 Å, 4 Sn at 3.41 Å and 4 Ba at 3.67 Å", "In2": "5 Pt (1 at 2.71 and 4 at 2.72 Å) and 5 Ba (4 at 3.63 and 1 at 3.75 Å)", "Sn": "4 Pt at 2.73 Å, 4 In at 3.41 Å and 4 Ba at 3.67 Å"}, "lowest_mixture_of_other_formulas": [{"formula": "BaPt2InSn", "space_group": "P2_1/m", "share_of_atoms": 0.5, "formation_energy_eV_per_atom": -0.846, "structure_is_from": "OQMD"}, {"formula": "Ba4Pt9In13", "space_group": "P-6m2", "share_of_atoms": 0.4, "formation_energy_eV_per_atom": -0.765, "structure_is_by_analogy": true}, {"formula": "Ba2Pt3", "space_group": "Cmce", "share_of_atoms": 0.077, "formation_energy_eV_per_atom": -0.903, "structure_is_from": "OQMD"}, {"formula": "BaPt2", "space_group": "Fd-3m", "share_of_atoms": 0.023, "formation_energy_eV_per_atom": -0.863, "structure_is_from": "the Materials Project"}], "energy_above_that_mixture_meV_per_atom": 9}, "structure": {"cell": {"a": 4.829, "c": 10.506}, "sites": [["Ba", "2g", 0, 0.5, 0.2368], ["Pt", "1a", 0, 0, 0], ["Pt", "1b", 0.5, 0.5, 0], ["Pt", "2g", 0, 0.5, 0.6216], ["In", "1c", 0.5, 0.5, 0.5], ["In", "2g", 0, 0.5, 0.88], ["Sn", "1d", 0, 0, 0.5]], "relaxed_in": "r²SCAN", "before_relaxation": {"source": "a calculated one from the Alexandria database", "space_group": "P-4m2", "cell": {"a": 4.864, "c": 10.604}, "sites": [["Ba", "2g", 0, 0.5, 0.2374], ["Pt", "1a", 0, 0, 0], ["Pt", "1b", 0.5, 0.5, 0], ["Pt", "2g", 0, 0.5, 0.6217], ["In", "1c", 0.5, 0.5, 0.5], ["In", "2g", 0, 0.5, 0.8792], ["Sn", "1d", 0, 0, 0.5]]}}, "notes_on_the_results": {"notes": ["No lower state came from starting with parallel or opposed spins."]}, "run_times": {"relaxation_and_ground_state": ["The learned potential PET-MAD, first guess at the structure, which DFT may not use (10 atoms): 14 s on 4 vCPUs (AMD EPYC).", "Our DFT code, r²SCAN single point, 10 runs: from 13 s (10 atoms, 128 k-points, light settings) to 34 s (10 atoms, 384 k-points) on 4 vCPUs (AMD EPYC), summing to 4.1 min.", "Our DFT code, r²SCAN single point (20 atoms, 64 k-points, spin-polarised, light settings): 21 s on 16 vCPUs (AMD EPYC).", "Our DFT code, r²SCAN relaxation (10 atoms, 192 k-points, 5 steps): 12 s on 16 vCPUs (AMD EPYC).", "Our DFT code, r²SCAN single point with band energies (10 atoms, 192 k-points, bands at 93 k-points): 16 s on 16 vCPUs (AMD EPYC).", "Our DFT code, r²SCAN single point with density of states (10 atoms, 72 k-points, 576-point k-mesh for the density of states): 33 s on 4 vCPUs (AMD EPYC).", "Our DFT code, r²SCAN+SOC single point with density of states (10 atoms, 72 k-points, 576-point k-mesh for the density of states): 34 s on 16 vCPUs (AMD EPYC).", "Together these used 42 vCPU-minutes."]}}